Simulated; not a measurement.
{"formula": "Mg5Pd4Ga", "space_group": "P4/mmm", "property": "electric field gradients and quadrupole couplings", "method": {"name": "r²SCAN", "program": "our DFT code", "known_error": "In our tests on 74 crystals, 83 quadrupole couplings of various elements lay typically 10% from the measured ones, and within 25% four times in five, though small ones can be far off."}, "notes": ["The gradients are for atoms at rest. Vzz is the tensor's principal value of largest size. A coupling is the size of eQVzz/h, for the isotope's tabulated quadrupole moment Q (Stone, IAEA, INDC(NDS)-0833, 2021). A site's number counts its element's sites in the structure's order."], "caution": "Some of these results are doubtful; see the notes after them.", "values": {"sites": {"Mg1": {"Vzz_1e21_V_per_m2": 0.1, "asymmetry": 0.0, "isotope": "25Mg", "quadrupole_coupling_size_MHz": 0.5, "highest_NQR_line_MHz": 0.15}, "Mg2": {"Vzz_1e21_V_per_m2": 0.0}, "Mg3": {"Vzz_1e21_V_per_m2": 0.1, "asymmetry": 0.0, "isotope": "25Mg", "quadrupole_coupling_size_MHz": 0.458, "highest_NQR_line_MHz": 0.137}, "Pd1": {"Vzz_1e21_V_per_m2": -0.86, "asymmetry": 0.0, "isotope": "105Pd", "quadrupole_coupling_size_MHz": 13.7, "highest_NQR_line_MHz": 4.12}, "Pd2": {"Vzz_1e21_V_per_m2": null}, "Ga": {"Vzz_1e21_V_per_m2": -0.72, "asymmetry": 0.0, "Vzz_axis": "along c", "isotope": "69Ga", "quadrupole_coupling_size_MHz": 2.96, "highest_NQR_line_MHz": 1.48}}}, "structure": {"cell": {"a": 3.195, "c": 15.846}, "sites": [["Mg", "1a", 0, 0, 0], ["Mg", "2g", 0, 0, 0.1953], ["Mg", "2g", 0, 0, 0.3894], ["Pd", "2h", 0.5, 0.5, 0.0972], ["Pd", "2h", 0.5, 0.5, 0.2942], ["Ga", "1d", 0.5, 0.5, 0.5]], "relaxed_in": "r²SCAN", "starting_structure": "a calculated one from the Alexandria database"}, "ground_state": {"method": "r²SCAN", "program": "our DFT code", "energy_above_hull_meV_per_atom": 35, "magnetic_order": "none"}, "notes_on_the_results": {"notes": ["In 10²¹ V/m², Vzz comes out as +0.41 (asymmetry 0.00) at Pd2. That isn't given as a value, since it changes much with the k-points.", "At Ga, a coarser mesh of k-points changes the gradient by 11%.", "By Löwdin's projections, Ga's p orbital along the axis of Vzz holds 1.10 electrons, and the two across it 0.91 each on average. These counts move charge from anions to cations, so they compare only between sites with like neighbours, and to about 0.03 electron. In our tests an imbalance of under 0.2 electron followed the gradient poorly.", "At Mg2, Vzz is under 0.005 in size, and is counted as zero.", "The gradient at Pd1 is what is left of large parts that cancel. In our repeats of gradients over 0.3 × 10²¹ V/m² that passed our other checks, our DFT code's and VASP's sizes differed by over a quarter at 3 of 36 sites of Pd and 12 of 55 of Pt.", "At Mg1, Mg3 and Pd1, a coarser mesh of k-points may change the gradient by up to a quarter, or by 0.04 × 10²¹ V/m² where it is small."]}, "run_times": {"this_property": ["Our DFT code, r²SCAN single point with electric field gradients (10 atoms, 2,592 k-points): 15 s on 16 vCPUs (AMD EPYC).", "Our DFT code, r²SCAN single point with electric field gradients (10 atoms, 1,176 k-points): 26 s on 4 vCPUs (AMD EPYC).", "Our DFT code, r²SCAN single point (10 atoms, 512 k-points): 22 s on 4 vCPUs (AMD EPYC).", "Together these used 7.2 vCPU-minutes."]}}